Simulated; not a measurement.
{"formula": "NH4CaCl3", "space_group": "Pmc2_1", "property": "orbital make-up of the electronic states", "method": {"name": "r²SCAN, with Löwdin's projections of the states", "program": "our DFT code", "known_error": "In our tests on 61 crystals, our DFT code and VASP agreed within 0.05 eV on a centre and 1 point on a share nine times in ten, but another choice of orbitals often changes a share by 10 to 60% of itself, and typically moves a centre by 0.1 eV, or by 0.3 for an early metal's d and 0.7 for a metal's p."}, "notes": ["Our DFT code projects the states on free atoms' orbitals, made orthogonal by Löwdin's method, and our own script averages over energy, so counts and shares are approximate.", "A shell's centre is the mean energy of the middle 80% of its filled states, over all its element's atoms, and its marks are the means around their 10% and 90% points. Its count includes its share of the bonds, so a formally empty shell has one too.", "What a shell has below the lowest energy that is counted, as in the 2s bands of N, O and F, is left out, so its count can be short.", "Energies are from the valence-band top, and states are counted down to −12 eV. A shell may have gaps between its marks, so its centre is a mean and needn't be a level. Weight in a distant band can pull a mark far out, and the centre too.", "The shares of the highest filled and the lowest empty state are means over any states that are degenerate with them. Those within 0.3 eV can differ, since a flatter band nearby can outweigh that state.", "The empty d shell of Ca is projected on for the shares, and not for the counts.", "The d shell of Ca is wide enough to take in part of the neighbours' states, so its weight in the filled states can be too high.", "The remaining notes are on the crystal's structure and ground state.", "The gap in r²SCAN is typically 20 to 30% too narrow, by our tests."], "caution": "Some of these results are doubtful; see the notes after them.", "structure": {"cell": {"a": 5.451, "b": 7.391, "c": 7.371}, "sites": [["Ca", "2a", 0, 0.2504, 0], ["N", "2b", 0.5, 0.2745, 0.4932], ["H", "2b", 0.5, 0.2578, 0.3549], ["H", "2b", 0.5, 0.4111, 0.5185], ["H", "4c", 0.3444, 0.217, 0.5473], ["Cl", "2a", 0, 0.0764, 0.6729], ["Cl", "2a", 0, 0.4381, 0.3125], ["Cl", "2b", 0.5, 0.258, 0.021]], "relaxed_in": "r²SCAN", "starting_structure": "a calculated one from the Alexandria database"}, "values": {"filled_shells": {"N 2p": {"electrons_per_atom": 4.2, "centre_eV": -7.3, "lower_mark_eV": -7.4, "upper_mark_eV": -7.0}, "H 1s": {"electrons_per_atom": 0.4, "centre_eV": -7.3, "lower_mark_eV": -7.4, "upper_mark_eV": -6.3}, "Cl 3p": {"electrons_per_atom": 5.8, "centre_eV": -1.0, "lower_mark_eV": -1.8, "upper_mark_eV": -0.2}}, "shares_within_0.3_eV_of_the_valence_band_top_percent": {"Cl 3p": 98, "Ca 3d": 1, "the rest": 1}, "shares_within_0.3_eV_of_the_conduction_band_bottom_percent": {"H 1s": 26, "Cl 3p": 1, "Ca 3d": 1, "the rest": 71}, "shares_of_the_highest_filled_state_percent": {"Cl 3p": 99, "the rest": 1}, "shares_of_the_lowest_empty_state_percent": {"H 1s": 25, "the rest": 74}}, "ground_state": {"method": "r²SCAN", "program": "our DFT code", "energy_above_hull_meV_per_atom": 0, "magnetic_order": "none"}, "notes_on_the_results": {"notes": ["The rest of the states lies in shells that aren't named, such as most elements' outer s, or in no orbital, as between the atoms. At the conduction-band bottom it is so large that the named shells are a poor description. Most metals' empty p shells aren't projected on, so their neighbours' counts and shares take in part of that weight."]}, "run_times": {"this_property": ["Our DFT code, r²SCAN single point with density of states, 2 runs (18 atoms, 80 k-points, 640-point k-mesh for the density of states): 21 to 33 s each on 16 vCPUs (AMD EPYC).", "Of these, the runs added for the analysis of the shells (methods run: r²SCAN) used 8.8 vCPU-minutes.", "Of these, the runs added for the analysis of the band edges (methods run: r²SCAN) used 5.6 vCPU-minutes.", "A calculation may also rest on runs that weren't added for it."]}}